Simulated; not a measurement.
{"formula": "HfO2", "space_group": "Pca2_1", "property": "point defect", "of": {"defect": "interstitial F"}, "method": {"name": "r²SCAN supercell at one k-point, searched from several starting structures in PBEsol, relaxed in VASP, given its energies by single points in our DFT code, corrected for its size, and set against HSE06's band edges, with VASP's changes of energy in a larger supercell of 192 atoms", "program": "VASP 6.6.1 for the supercells' structures, with our DFT code for their energies, our DFT code for the band edges and the permittivity, and pydefect 0.10.1 for the correction", "known_error": "This sort of defect wasn't checked systematically, but donors' levels deeper than 0.1 eV were 0.4 eV from measured ones on average, and anion vacancies' 0.6 eV; formation energies were 0.5 eV off for Schottky and Frenkel pairs, nearly all in halides, and a like calculation of neutral oxygen vacancies was 0.8 eV off; those tests had no larger supercell. All those tests but the oxygen vacancies' had VASP's energies for the supercells, and not our DFT code's. The cells weren't relaxed again in our DFT code, which would usually change the energies only slightly. A capture's relaxation and emission peak are more sensitive to that."}, "notes": ["Charges from +1 to −1 were calculated, in a supercell of 96 atoms whose images lie 10.5 Å apart. There, at one mean-value k-point, away from Γ, VASP relaxed 17 defect structures with PBEsol, and then, with r²SCAN, the best at each charge that the defect held. A relaxation stops, often at its first step in the second functional, once it is predicted to gain under 4 meV more in the first or 8 meV in the second, and that gain is counted. One that runs out of steps may have up to 50 meV left. The size correction (after Kumagai and Oba) uses a static permittivity of 19 to 24 by axis.", "The remaining notes are on the crystal's structure and ground state.", "The gap in r²SCAN is typically 20 to 30% too narrow, by our tests."], "values": {"host_band_gap_eV": 6.08, "stable_charges": [1, -1], "transition_levels": [{"charges": "+1/-1", "above_valence_band_eV": 1.59, "below_conduction_band_eV": 4.49}], "formation_energy_with_fermi_level_at_valence_band_top_eV": {"+1": 0.98, "0": 2.74, "-1": 4.17}, "formation_energy_with_fermi_level_in_mid_gap_eV": 1.12, "growth_for_these_energies": {"favours_the_defect": "most", "chemical_potentials_from_elements_at_0_K_eV": {"F": -2.8}, "in_equilibrium_with": ["O₂ gas at 1000 K and 1 bar", "solid HfF₄ from the Materials Project"]}, "capture_of_a_carrier": {"charge_before": 0, "captures": "electron", "zero_phonon_line_eV": 4.66, "relaxation_energy_eV": null, "mean_phonon_energy_meV": null, "huang_rhys_factor": null, "classical_barrier_to_nonradiative_capture_eV": null, "emission_peak_if_radiative_eV": null, "emission_width_at_300_K_eV": null}}, "structure": {"cell": {"a": 5.247, "b": 5.031, "c": 5.06}, "sites": [["Hf", "4a", 0.0325, 0.233, 0], ["O", "4a", 0.133, 0.43, 0.3602], ["O", "4a", 0.2321, 0.9611, 0.7499]], "relaxed_in": "r²SCAN", "starting_structure": "a calculated one from the Materials Project"}, "ground_state": {"method": "r²SCAN", "program": "our DFT code", "energy_above_hull_meV_per_atom": 20, "magnetic_order": "none"}, "notes_on_the_results": {"notes": ["Aligned by the mean electrostatic potential, HSE06's valence-band top lies 0.71 eV below r²SCAN's, and its conduction-band bottom 0.47 eV above r²SCAN's, whose gap is 4.90 eV with the supercell's settings. These values leave out spin–orbit coupling, which narrows the ground state's gap by 0.05 eV. Unless it is said below, a deep level stays put while those edges move, so its depth changes by that edge's shift.", "The formation energies and levels are from single points in our DFT code with r²SCAN, at the same k-point, on the structures that VASP relaxed: the perfect cell's and the defect's at charges of +1, 0 and −1. The elements' energies are our DFT code's too, as the chemical potentials are. The structures, the spins, the orbitals that decide which states count, the changes in the larger supercell and the relaxation that follows a capture are VASP's. So are r²SCAN's own gap and band edges above, and the energy by which the perfect crystal traps a carrier, which therefore compares only roughly with the energies here.", "With r²SCAN, VASP also relaxed the states that are stable or nearly so in a larger supercell, of 192 atoms whose images lie 14.3 Å apart, and corrected them likewise. That changed their energies by +0.01 eV at +1, −0.06 eV at 0 and +0.01 eV at −1. The results include those changes, while the structures, the relaxation that follows a capture and any other state's energy are the first cell's. Counting from the valence-band top, the first cell alone gave (+1/−1) at 1.59 eV.", "The level (+1/−1) takes more than one electron at once (negative U), and there the charge 0 lies 0.17 eV higher.", "At a charge of −1, it has 3 Hf at 2.15 to 2.30 Å and 7 O at 2.21 to 2.61 Å, and one O atom has moved 0.8 Å away from it. At a charge of +1, it has 2 Hf at 2.05 to 2.13 Å and 1 O at 2.12 Å, and one O atom has moved 1.6 Å away from it.", "From its element at 0 K, whatever else that would form, it costs 2.80 eV less.", "At a charge of 0 the defect can capture an electron from the conduction-band bottom, which frees 4.66 eV. The energy that the atoms then give to phonons is too sensitive to the small forces that were left on the initial structure, so it isn't given, and nor is what follows from it. Any error in HSE06's gap passes into these energies. This capture is at the level (0/−1), 1.42 eV above the valence-band top and 4.66 eV below the conduction-band bottom. That isn't among the levels above, since the state at a charge of 0 misses being stable by 0.17 eV where it comes nearest. In that state, with one unpaired electron and 85% of the atoms' spin on two O, it has 3 Hf at 2.11 to 2.52 Å and 4 O at 2.23 to 2.39 Å, and one O atom has moved 1.2 Å away from it. The electron is taken from its band's edge, though by this method it first traps itself in this crystal, by 0.36 eV, which would lower the zero-phonon line by as much.", "F₂ and O₂ are taken as no richer than at 1000 K and 1 bar, and all else is at 0 K. With the Fermi level less than 1.92 eV below the conduction-band bottom its energy is below zero, so it would form until it had pushed the Fermi level back.", "Each charge's spin was chosen at a k-point that splits degenerate levels, and in PBEsol unless another came close there, so a higher one may be the true one. Only its likeliest places were calculated, so a lower one may have been missed. Only the nearest neighbours are listed, so longer bonds may be left out. HSE06 often makes so wide a gap too narrow, by a few tenths of an eV or, in the widest, by over 2 eV, so levels may lie further from one edge or both than is given, and one just inside the true gap may be missed. The edges' error also passes into the formation energies of charged states, and of those with a shallow or localised carrier.", "The functionals r²SCAN and HSE06 agree that this defect can turn positive (a donor level) or negative (an acceptor level), and that it is stable at a charge of +1 and −1. A level counts here however deep it is, and needn't dope the crystal. The one level that can be compared is (+1/−1): r²SCAN and HSE06 put it 26% and 28% of the way up their gaps, and differ by 2% of the gap. These results aren't independent: the hybrid starts from r²SCAN's structures and spins and tries no other charge, and r²SCAN takes HSE06's band edges. The defect wasn't calculated in DD-RSH-CAM. The programs differ too, since r²SCAN's energies are our DFT code's and a hybrid's are VASP's, which can account for part of any disagreement. In r²SCAN, the two programs put this defect's levels up to 0.02 eV apart, or 0.3% of the gap.", "The remaining notes are on the crystal's structure and ground state.", "The crystal lies 20 meV per atom above another structure of this formula, a measured one (COD 1528988) in space group P2_1/c."]}, "run_times": {"this_property": ["Our DFT code, r²SCAN single point, 5 runs: from 13 s (12 atoms, 96 k-points) to 3.3 min (97 atoms, 1 k-point, spin-polarised) on 4 vCPUs, summing to 7.7 min.", "Our DFT code, HSE06 single point with band energies (12 atoms, 36 k-points, bands at 10 k-points): 60 s on 16 vCPUs (AMD EPYC).", "Our DFT code, r²SCAN single point with band energies (12 atoms, 128 k-points, bands at 4 k-points): 17 s on 4 vCPUs (AMD EPYC).", "Our DFT code, r²SCAN DFPT Γ-point phonons, permittivity and Born charges with their ground state (12 atoms, 96 k-points, further k-points of its own for the field's response): 32 s on 16 vCPUs (AMD EPYC).", "pydefect, finite-size charge corrections, 21 runs: 2 to 3 s each on 4 vCPUs (AMD EPYC), summing to 44 s.", "Its runs, timed or not, include those on the perfect crystal, and any on an element, but not those behind its hull of competing phases."]}}